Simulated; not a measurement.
{"formula": "Rb2LiLa(BO3)2", "space_group": "P2_1/c", "property": "band gap", "method": {"name": "HSE06, without phonons or spin–orbit coupling, but for the values that name the coupling", "program": "dft", "known_error": "In our tests on crystals other than halides to which it gave 4 to 6 eV, HSE06 missed 14 measured band gaps by 0.4 eV on average, nearly always too narrow, and 28 edges of absorption by as much, either way."}, "values": {"band_gap_eV": 5.82, "gap_type": "direct", "valence_top_at": "Γ", "conduction_bottom_at": "Γ", "least_direct_gap_eV": 5.82, "band_gap_with_spin_orbit_eV": 5.82}, "structure": {"cell": {"a": 7.233, "b": 9.775, "c": 10.201, "beta": 90.81}, "sites": [["Rb", "4e", 0.18, 0.0774, 0.0808], ["Rb", "4e", 0.2548, 0.0895, 0.4569], ["Li", "4e", 0.0583, 0.1544, 0.756], ["La", "4e", 0.3562, 0.7336, 0.2601], ["B", "4e", 0.1765, 0.7279, 0.0048], ["B", "4e", 0.3458, 0.0659, 0.7695], ["O", "4e", 0.087, 0.6817, 0.8939], ["O", "4e", 0.0873, 0.7172, 0.61], ["O", "4e", 0.1956, 0.5152, 0.2981], ["O", "4e", 0.3177, 0.2044, 0.7473], ["O", "4e", 0.3693, 0.7196, 0.0097], ["O", "4e", 0.4805, 0.5093, 0.7423]], "relaxed_in": "r²SCAN", "starting_structure": "a measured one from the Crystallography Open Database"}, "ground_state": {"method": "r²SCAN", "program": "dft", "energy_above_hull_meV_per_atom": 0, "band_gap_eV": 4.75, "magnetic_order": "none"}, "notes_on_the_results": {"notes": ["Spin–orbit coupling doesn't change the gap in r²SCAN on this structure, and so is taken not to change HSE06's."]}, "run_times": {"this_property": ["HSE06 single point with band energies (48 atoms, 12 k-points, bands at 6 k-points): 36 s on 32 vCPUs (AMD EPYC).", "r²SCAN+SOC single point with band energies (48 atoms, 16 k-points, with a search for the band edges over many further k-points): 46 s on 16 vCPUs (AMD EPYC).", "Together these used 31 vCPU-minutes.", "Of these, the runs added for a study of the band edges with spin–orbit coupling (methods run: r²SCAN+SOC) used 12 vCPU-minutes.", "A calculation may also rest on runs that weren't added for it."]}}